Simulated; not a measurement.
{"formula": "Ti2RhPt6", "space_group": "C2/m", "property": "electric field gradients and quadrupole couplings", "method": {"name": "r²SCAN", "program": "dft", "known_error": "These runs use's own PAW data, which differ from the ground state's."}, "notes": ["The gradients are for atoms at rest. Vzz is the tensor's principal value of largest size. A coupling is the size of eQVzz/h, for the isotope's tabulated quadrupole moment Q (Stone, IAEA, INDC(NDS)-0833, 2021). A site's number counts its element's sites in the structure's order.", "Spin–orbit coupling is left out, which can move the gradients at and beside Pt. In our tests it moved some heavy elements' by next to nothing, and Bi's in Bi₂Se₃ by over half."], "caution": "Some of these results are doubtful; see the notes after them.", "structure": {"cell": {"a": 11.869, "b": 3.84, "c": 6.238, "beta": 108.26}, "sites": [["Ti", "4i", 0.4429, 0, 0.6816], ["Rh", "2a", 0, 0, 0], ["Pt", "4i", 0.1027, 0, 0.6655], ["Pt", "4i", 0.2167, 0, 0.3388], ["Pt", "4i", 0.3335, 0, 0.9899]], "relaxed_in": "r²SCAN", "starting_structure": "a calculated one from the Alexandria database"}, "values": {"sites": {"Ti": {"Vzz_1e21_V_per_m2": 1.22, "asymmetry": 0.12, "isotope": "49Ti", "quadrupole_coupling_size_MHz": 7.3, "highest_NQR_line_MHz": 1.56}, "Rh": {"Vzz_1e21_V_per_m2": -5.76, "asymmetry": 0.07}, "Pt1": {"Vzz_1e21_V_per_m2": -9.68, "asymmetry": 0.66, "Vzz_axis": "towards a neighbouring Pt"}, "Pt2": {"Vzz_1e21_V_per_m2": -6.97, "asymmetry": 0.78, "Vzz_axis": "at 82° to its shortest bond (to Ti)"}, "Pt3": {"Vzz_1e21_V_per_m2": 4.21, "asymmetry": 0.85, "Vzz_axis": "at 20° to its shortest bond (to Ti)"}}}, "ground_state": {"method": "r²SCAN", "program": "dft", "energy_above_hull_meV_per_atom": 67, "magnetic_order": "none"}, "notes_on_the_results": {"notes": ["By Löwdin's projections in the DFT code, Pt1's d orbitals hold 8.95 electrons, and dxy + dx²−y² − (dxz + dyz)/2 − dz² is 0.00, with z along the axis of Vzz; Pt2's d orbitals hold 8.94 electrons, and dxy + dx²−y² − (dxz + dyz)/2 − dz² is +0.02, with z along the axis of Vzz; Pt3's d orbitals hold 8.93 electrons, and dxy + dx²−y² − (dxz + dyz)/2 − dz² is +0.04, with z along the axis of Vzz. These counts move charge from anions to cations, so they compare only between sites with like neighbours, and to about 0.03 electron. A positive imbalance makes Vzz more positive, but uneven p orbitals, which aren't counted, often outweigh it.", "The gradient at Pt1, Pt2 and Pt3 is what is left of large parts that cancel.", "At Ti and Rh, a coarser mesh of k-points may change the gradient by up to a quarter, or by 0.04 × 10²¹ V/m² where it is small.", "We haven't compared a gradient at Pt1, Pt2 and Pt3 with measurement, so the known error doesn't cover it.", "Where the asymmetry is near 1, Vzz's sign and axis say little."]}, "run_times": {"this_property": ["r²SCAN single point with electric field gradients (9 atoms, 3,159 k-points): 61 s on 16 vCPUs (Intel Xeon).", "r²SCAN single point with electric field gradients on a coarser k-mesh as a check (9 atoms, 1,470 k-points): 3.5 min on 4 vCPUs (Intel Xeon).", "r²SCAN single point (9 atoms, 784 k-points): 23 s on 16 vCPUs (AMD EPYC).", "Together these used 36 vCPU-minutes."]}}